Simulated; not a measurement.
{"formula": "Mo2Co3Rh3", "space_group": "Amm2", "property": "Bader charges", "method": {"name": "r²SCAN, with Bader's analysis of the density", "program": "our DFT code", "known_error": "In our tests on over 100 crystals, our DFT code's and VASP's mean charges of an element differed by 0.01 e in the median, and by about 0.3 e at most, in perchlorates, where our DFT code's match a calculation with all the electrons."}, "notes": ["A Bader charge is not an oxidation state: in a salt it's usually smaller, and in an alloy it also counts how the atoms share the space.", "Our own script averages the atoms' charges, and gives any maximum of the density on a bond between two like atoms of a non-metal or metalloid to those atoms.", "Electrons between the atoms, as in an electride, count as an atom's unless the density has a maximum there.", "The remaining notes are on the crystal's structure and ground state.", "r²SCAN puts the magnetic metals Cr, Fe and Co too low in energy beside many of their compounds, so one that has been made can seem unstable, most of all where that element is among its competing phases.", "r²SCAN can give a metal moments that are too large, or that the real one lacks, and can choose the wrong order."], "values": {"mean_charges_e": {"Mo": 0.84, "Co": -0.02, "Rh": -0.54}, "mean_basin_volumes_Å3": {"Mo": 13.0, "Co": 11.3, "Rh": 14.7}}, "structure": {"cell": {"a": 4.268, "b": 5.334, "c": 9.124}, "sites": [["Mo", "2a", 0, 0, 0], ["Mo", "2b", 0.5, 0, 0.3356], ["Co", "2a", 0, 0, 0.4964], ["Co", "4e", 0.5, 0.2444, 0.5787], ["Rh", "2b", 0.5, 0, 0.8317], ["Rh", "4d", 0, 0.2485, 0.7416]], "relaxed_in": "r²SCAN", "starting_structure": "a calculated one from the Open Quantum Materials Database"}, "ground_state": {"method": "r²SCAN", "program": "our DFT code", "energy_above_hull_meV_per_atom": 85, "magnetic_order": "antiferromagnetic"}, "run_times": {"this_property": ["Our DFT code, r²SCAN single point with Bader charges (16 atoms, 432 k-points, spin-polarised): 2.7 min on 16 vCPUs (Intel Xeon)."]}}